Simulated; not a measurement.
{"formula": "TaCoCuAl", "space_group": "F-43m", "property": "optical response and colour of a metal", "method": {"name": "r²SCAN", "program": "dft", "known_error": "In our tests on 21 metals, its reflectance near 633 nm missed the measured one by 4 percentage points in the median, but by 19 to 28 in copper, TiN and AuAl₂, and in an earlier test by 38 in VN."}, "notes": ["The spectrum is that of independent particles, without local fields or spin–orbit coupling. The free electrons' damping isn't calculated, but taken as 0.1 eV. The transitions between bands are smeared by 0.1 eV, and their lifetimes, which would smooth peaks and dips, are left out.", "A reflectance is a flat surface's at normal incidence, and the colour is that of its mirror reflection in daylight. They and ε are means over polarisations. The film is free-standing and has that mean ε, and the sunlight is AM1.5G. The sphere is far smaller than the wavelength, and a value for a range is a mean over photon energy. The dip is the lowest clear local minimum from 390 to 750 nm, and its place is only rough.", "The remaining notes are on the crystal's structure and ground state.", "r²SCAN puts the magnetic metals Cr, Fe and Co too low in energy beside many of their compounds, so one that has been made can seem unstable, most of all where that element is among its competing phases.", "The ground state's two gaps alone don't show whether spin–orbit coupling has inverted the bands."], "caution": "Some of these results are doubtful; see the notes after them.", "values": {"unscreened_plasma_energy_of_free_electrons_eV": null, "lowest_plasmon_eV": null, "interband_onset_eV": null, "reflectance_percent": {"450 nm": 45, "550 nm": 55, "633 nm": 55, "650 nm": 54}, "permittivity_at_633_nm": {"ε1": 8.4, "ε2": 28}, "dip_in_reflectance": {"wavelength_nm": 410, "reflectance_percent": 45}, "interband_ε2": {"0.5 eV": 38, "0.75 eV": 23, "1 eV": 36, "1.25 eV": 49, "1.5 eV": 36, "2 eV": 28, "3 eV": 15, "5 eV": 14}, "colour_CIELAB": {"L*": 78, "a*": -1, "b*": 8, "C*": 8}, "sunlight_absorbed_by_an_opaque_piece_percent": 44, "daylight_through_a_10_nm_film_percent": 20, "width_of_hyperbolic_range_eV": null, "absorption_of_a_small_sphere_in_water_um2_per_um3": {"400 to 700 nm": 12, "700 to 1350 nm": 3.3}, "mean_interband_ε2_from_800_to_2500_nm": 37}, "structure": {"cell": {"a": 5.969}, "sites": [["Ta", "4a", 0, 0, 0], ["Co", "4c", 0.25, 0.25, 0.25], ["Cu", "4d", 0.75, 0.75, 0.75], ["Al", "4b", 0.5, 0.5, 0.5]], "relaxed_in": "r²SCAN", "starting_structure": "a calculated one from the Open Quantum Materials Database"}, "ground_state": {"method": "r²SCAN", "program": "dft", "energy_above_hull_meV_per_atom": 120, "magnetic_order": "antiferromagnetic"}, "notes_on_the_results": {"notes": ["In this method it is a semimetal, whose few free carriers depend on how the Fermi level is smeared. Their plasma energy comes out about 0.5 eV, which is too rough to count as a value, and the plasmon gets none either.", "Up to 8 eV, the mean ε₂ of the transitions between bands has local peaks of 38 at 0.6 eV and 49 at 1.2 eV. It is already over 1 at 0.3 eV, the lowest energy that is looked at, so no onset is given.", "The absorption of a small sphere of it in water has no strong, clear peak between 0.5 and 5 eV, but rises to 39 μm² per μm³ by 5 eV. The sphere's plasmon needs ε₁ near −3.5 and a small ε₂.", "From 4.00 eV to 4.50 eV, ε₁ is negative for one polarisation and positive for another, and that is the widest of several such stretches. But to count as hyperbolic it has to be larger in size than ε₂ in both, and no such range is 0.05 eV wide. Within that stretch it comes nearest at 4.32 eV, where ε is −0.29 + 14i at 35° from c and 1.0 + 14i at 55° from a.", "r²SCAN puts the filled d bands of Cu too high, so any transitions from them begin too low, in a true metal by some tenths of an eV. These are the figures of the magnetic order that is given, and can change much with that order. The plasma energy and colour can be far off if the moments are false. Its magnetic order, with its orbitals, has less symmetry than the structure, and so adds to any difference between polarisations. Domains, or warmth, would average that part out.", "The order of its spins splits polarisations that the structure makes alike, so its contrast between polarisations and any hyperbolic range may owe something to that order, and aren't given as values.", "The remaining notes are on the crystal's structure and ground state.", "Only some starts reach its moments, and DFT often gives such a metal moments that the real one lacks, so this one's may not be real."]}, "run_times": {"this_property": ["r²SCAN single point with independent-particle optics (8 atoms, 864 k-points, 107 bands, k·p interpolation between the k-points, spin-polarised): 2.7 min on 4 vCPUs (AMD EPYC)."]}}